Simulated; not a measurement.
{"formula": "C2H6Te2", "space_group": "C2/c", "property": "effective masses", "method": {"name": "r²SCAN+rVV10 without spin–orbit coupling or phonons, as the bare bands' conductivity masses, averaged over each edge's carriers at 300 K", "program": "The DFT code and BoltzTraP2 26.3.1", "known_error": "We have no test on crystals of molecules, whose masses depend strongly on the functional, and whose real carriers often hop as small polarons."}, "notes": ["A carrier's mass is the harmonic mean over directions.", "The distance to the next band is the least at one k-point, among the states within 0.1 eV of the edge.", "Coordinates of k are in the reciprocal axes of the conventional cell."], "caution": "The crystal's structure or ground state is in some doubt; see the notes after the results.", "structure": {"cell": {"a": 12.349, "b": 8.473, "c": 5.535, "beta": 107.04}, "sites": [["C", "8f", 0.1326, 0.1471, 0.049], ["H", "8f", 0.0994, 0.1921, 0.8574], ["H", "8f", 0.089, 0.0404, 0.0776], ["H", "8f", 0.223, 0.123, 0.0915], ["Te", "8f", 0.116, 0.3262, 0.3136]], "relaxed_in": "r²SCAN+rVV10", "starting_structure": "a calculated one from the Open Quantum Materials Database"}, "values": {"electron_mass_mₑ": 0.44, "electron_masses_by_direction_mₑ": {"at 10° from the normal to the bc plane": 0.16, "at 10° from c": 3.1, "along b": 13}, "electron_density_of_states_mass_mₑ": 2.2, "effective_density_of_conduction_states_at_300_K_per_cm3": 8.4e+19, "conduction_bottom_at": "near k = (0.58, 0.02, −0.56)", "distance_to_the_next_conduction_band_eV": 1.3, "hole_mass_mₑ": 0.92, "hole_masses_by_direction_mₑ": {"at 6° from the normal to the bc plane": 0.47, "at 6° from c": 1.1, "along b": 4.0}, "hole_density_of_states_mass_mₑ": 1.9, "effective_density_of_valence_states_at_300_K_per_cm3": 6.5e+19, "valence_top_at": "near k = (0.58, 0.02, −0.56)", "distance_to_the_next_valence_band_eV": 0.28}, "ground_state": {"method": "r²SCAN+rVV10", "program": "dft", "energy_above_hull_meV_per_atom": 137, "magnetic_order": "none"}, "notes_on_the_results": {"notes": ["The remaining notes are on the crystal's structure and ground state.", "In our tests on crystals of molecules, so narrow a gap in r²SCAN+rVV10 was typically 25 to 40% narrower than HSE06's, which may itself be too narrow."]}, "run_times": {"this_property": ["r²SCAN+rVV10 single point with band energies, 6 runs (20 atoms, 32 k-points): from 5 s (bands at 262 k-points) to 14 s (bands at 320 k-points) on 16 vCPUs, summing to 54 s.", "r²SCAN+rVV10 single point with band energies (20 atoms, 32 k-points, bands at 2 k-points): 5 s on 4 vCPUs (AMD EPYC).", "BoltzTraP2, band interpolation and Boltzmann transport (20 atoms, 3 bands, 715 irreducible k-points): 29 s on 4 vCPUs (AMD EPYC).", "Together these used 17 vCPU-minutes."]}}